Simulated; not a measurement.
{"formula": "Y3ZnSi3", "space_group": "Imm2", "property": "plasma frequency and Fermi velocity", "method": {"name": "r²SCAN", "program": "The DFT code and BoltzTraP2 26.3.1", "known_error": "In our tests on 28 metals, its plasma frequencies missed the measured ones by 13% in the median and were mostly too high, most of all in the magnets Fe and FeSn, at 1.7 and 2.6 times the measured."}, "notes": ["BoltzTraP2 interpolated the bands from 627 irreducible k-points. The sums over the Fermi surface are at 300 K, without spin–orbit coupling. The plasma frequency is Drude's, unscreened. All electrons are taken to have one mean free path λ, which isn't calculated. Correlations that make electrons heavier are left out.", "These are the figures of the magnetic order that is given, and can change much with that order."], "caution": "The crystal's structure or ground state is in some doubt; see the notes after the results.", "values": {"plasma_frequency_eV": 2.8, "rms_fermi_velocity_1e5_m_per_s": 3.89, "resistivity_times_mean_free_path_1e-16_ohm_m2": 25.5, "lowest_plasma_frequency_eV": 2.36, "highest_plasma_frequency_eV": 3.44, "resistivity_times_mean_free_path_along_best_axis_1e-16_ohm_m2": 17.8, "resistivity_times_mean_free_path_along_worst_axis_1e-16_ohm_m2": 34.2, "spin_polarisation_of_current_percent": 17}, "structure": {"cell": {"a": 3.917, "b": 4.211, "c": 17.777}, "sites": [["Y", "2a", 0, 0, 0], ["Y", "2a", 0, 0, 0.3709], ["Y", "2b", 0, 0.5, 0.6811], ["Zn", "2b", 0, 0.5, 0.2516], ["Si", "2a", 0, 0, 0.5396], ["Si", "2a", 0, 0, 0.8283], ["Si", "2b", 0, 0.5, 0.12]], "relaxed_in": "r²SCAN", "starting_structure": "a calculated one from the Alexandria database"}, "ground_state": {"method": "r²SCAN", "program": "dft", "energy_above_hull_meV_per_atom": 42, "magnetic_order": "ferromagnetic", "kind_of_order_is_decided_in_this_method": false}, "notes_on_the_results": {"notes": ["The plasma frequency is 3.44 eV along a, 2.48 along c and 2.36 along b, with a root mean square of 2.80.", "The resistivity times λ is 17.8 × 10⁻¹⁶ Ω m² along a, 31.2 along c and 34.2 along b, with a harmonic mean of 25.5.", "The mean plasma frequency is 2.14 eV for the majority spin and 1.81 eV for the minority spin, which add in squares. In these sums the two spins have 0.19 and 0.23 states per eV and atom, with root-mean-square velocities of 4.40 and 3.41 × 10⁵ m/s. With one relaxation time, the current's spin polarisation is 17%, in favour of the majority spin.", "The remaining notes are on the crystal's structure and ground state.", "The magnetic order is undecided, since a rougher run with opposed spins, which are slight within the atomic spheres, ended near or below parallel spins and wasn't followed up. DFT often gives a metal weak moments that the real one lacks, so this one's may not be real."]}, "run_times": {"this_property": ["r²SCAN single point with band energies, 5 runs (7 atoms, 640 k-points, spin-polarised): from 22 s (bands at 98 k-points) to 36 s (bands at 320 k-points) on 16 vCPUs (AMD EPYC), summing to 2.6 min.", "BoltzTraP2, band interpolation and Boltzmann transport, 3 runs (7 atoms): from 3 s (7 bands, 98 irreducible k-points) to 7 s (7 bands, 627 irreducible k-points) on 4 vCPUs, summing to 14 s.", "Together these used 43 vCPU-minutes."]}}